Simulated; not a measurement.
{"title": "H(g) + H* → H₂(g), at a surface Si atom on H-covered Si(001)-2×1, strained by −1.5% in its plane", "sort": "abstraction by a radical", "process": "epitaxy on Si from the vapour, or its doping, pretreatment or contamination", "equation": "H(g) + H* → H₂(g)", "surface": "H-covered Si(001)-2×1, strained by −1.5% in its plane: rows of dimers, eight to a cell. Each dangling bond bears H. The site is a surface Si atom. In the equation, * marks a group on the surface.", "molecules": ["atomic hydrogen"], "series": [{"series": "abstraction by a radical, as the strain changes (reaction: H(g) + H* → H₂(g); crystal: Si; face: (001)-2×1; cover of the other sites: H; at a surface Si atom)", "what_changes": "the strain", "here": "strained by −1.5% in its plane"}], "method": {"slab": "The slab has 7 atomic layers, and was built, before its strain, at the bulk's r²SCAN+rVV10 lattice constants. Its lowest two layers are held, as is the underside's ending of H. The top's reconstruction and cover were chosen, and weren't tested against others. For this record DFT relaxed all but the 64 held atoms of the slab's 160 (Si₁₁₂H₄₈), in a periodic cell of 15.14 by 15.14 Å at 90° (2.29 nm²) that is 25 Å high.", "dft": "Plane-wave PAW DFT in our DFT code, with a cutoff of 510 eV (around which the plane waves fade out), the single k-point (0.25, 0.25), Gaussian smearing of 0.02 eV and a dipole correction. Each gas is one molecule in a box, at the same cutoff. Structures were converged on r²SCAN+rVV10's own forces, to 0.03 eV/Å unless a doubt says otherwise, by our optimiser, in which a learned potential only chooses the next point. Each energy is then a single point with a search for lower electronic states, magnetic ones included. The values in HSE06-D3(BJ), rev-vdW-DF2, RPBE and ωB97M-V are such single points on r²SCAN+rVV10's structures, and not those methods' own minima or saddles. RPBE has no dispersion term, so can put a state that dispersion binds, as it does a large adsorbed molecule, far too high.", "search": "Paths were searched with the potential PET-MAD (PET-MAD-S 1.6, learned from r²SCAN without spin), with D3(BJ) added. From 1 choice of reacting atoms it relaxed 80 poses with the bonds half made, tried to climb from 4 of them to saddles, and drove the bonds from 10 other starts, and found 10 paths, repeats included. One of the lowest paths was then tried in DFT. A lower path, or another reaction altogether, may exist. Any barrier between the gas and the path's start wasn't searched for in DFT.", "clusters": "A value “on a cluster” is the slab's in ωB97M-V, plus the named method's less ωB97M-V's on H11Si4, which is cut from each structure around the reacting atoms, with H on its 8 cut bonds. A gas is its own cluster. Those runs are our DFT code's, all-electron and scalar-relativistic, with the functionals in x2c-TZVPPall with added diffuse functions, and with no counterpoise correction. CCSD(T) is on restricted Hartree–Fock orbitals, with a frozen core and frozen natural orbitals, in x2c-TZVPPall, and MP2 adds the step to x2c-QZVPPall with diffuse functions, without extrapolating. Whatever the cluster leaves out, such as most of a molecule's binding by dispersion, stays the hybrid's. As a test of the cut, the change from r²SCAN+rVV10 to ωB97M-V in the reaction energy differs by 0.01 eV between cluster and slab, or 1% of that value.", "zero_point_terms": "They are harmonic, from the vibrations of 7 atoms at and around the reacting bonds, with all the others held. Each is for r²SCAN+rVV10's own states, and needn't suit a method whose value is between others.", "warnings": "The optimiser's points go through the program's interface for dynamics, which can warn of a trajectory's energy whenever the search jumps to an unrelated structure. A real change of electronic state at a given structure shows against its single point, and is then listed as a doubt."}, "known_errors": ["This sort of step missed our check against measurements. Against 3 measured activation energies for an H atom to take hydrogen from silicon or diamond, with zero-point terms added and the lowest of our mechanisms for each, r²SCAN+rVV10 was off by 0.15 eV on average (131% of their mean size), and too low in each. Most of that error is diamond's, as silicon has almost no barrier.", "In 94 random steps of this kind, a second search with two to four times the tries found a path more than 0.1 eV lower, or one with no barrier, in 6, where barriers averaged 1.0 eV. Six slower ones hadn't ended, and neither search can find a mechanism that wasn't among its routes.", "On our structures, mostly of non-metals, VASP's single points repeated 133 of r²SCAN+rVV10's barriers to 0.008 eV on average (1% of their mean size), and 159 reaction energies to 0.012 eV (1%). A finer k-mesh moved such values by under 0.01 eV on average (under 1%), and by 0.17 eV at most.", "Energies are electronic ones, extrapolated to no smearing, with no zero-point, thermal or entropy terms and no spin–orbit coupling. They hold for this slab and coverage, and the slab's size wasn't varied for this case."], "reacting_bonds": {"site_and_mechanism": "the radical bonds to the H atom", "bonds_to_form": ["H161–H159"], "bonds_to_break": ["Si11–H159"]}, "outcome": "No barrier was found along this path. DFT followed it downhill to the reacted state. It starts 0.03 eV below the reactants apart, with the gas's nearest atom 2.4 Å from one of the surface's.", "values": [{"quantity": "barrier from the path's start to its end", "definition": "No saddle was found, in r²SCAN+rVV10. The other methods didn't test that.", "eV": {"r²SCAN+rVV10": 0.0}}, {"quantity": "reaction energy", "definition": "The energy of the products apart less that of the reactants apart. It's negative where the step releases energy. The surface after was relaxed from this path's end, and may not be in its lowest form.", "eV": {"r²SCAN+rVV10": -1.15, "CCSD(T) on a cluster": -1.03, "HSE06-D3(BJ)": -1.07, "rev-vdW-DF2": -1.27, "RPBE": -1.21, "ωB97M-V": -0.98}, "agreement": "The slab's 4 methods with dispersion agree on the sign, and span 0.29 eV, or 25% of r²SCAN+rVV10's value. RPBE, without dispersion, has the same sign as r²SCAN+rVV10.", "zero_point_term_to_add_eV": {"r²SCAN+rVV10": 0.06}}, {"quantity": "reaction energy before anything leaves", "definition": "The energy of the path's end less that of the reactants apart.", "eV": {"r²SCAN+rVV10": -1.18, "CCSD(T) on a cluster": -1.07, "HSE06-D3(BJ)": -1.12, "rev-vdW-DF2": -1.31, "RPBE": -1.21, "ωB97M-V": -1.01}, "agreement": "The slab's 4 methods with dispersion agree on the sign, and span 0.30 eV, or 25% of r²SCAN+rVV10's value. RPBE, without dispersion, has the same sign as r²SCAN+rVV10.", "zero_point_term_to_add_eV": {"r²SCAN+rVV10": 0.1}}, {"quantity": "desorption energy of what leaves", "definition": "The energy of the products apart less that of the path's end. It includes the surface's relaxation afterwards, and no barrier to it was searched for.", "eV": {"r²SCAN+rVV10": 0.02, "CCSD(T) on a cluster": 0.03, "HSE06-D3(BJ)": 0.05, "rev-vdW-DF2": 0.04, "RPBE": 0.0, "ωB97M-V": 0.03}, "agreement": "The slab's 4 methods with dispersion agree on the sign, and span 0.03 eV.", "zero_point_term_to_add_eV": {"r²SCAN+rVV10": -0.04}}], "states": {"about": "All of these are r²SCAN+rVV10's, unless a key names another method. An atom's number is its place in the cell, and a bonded neighbour is any atom within about 1.3 times the sum of the covalent radii, which at a saddle can be a mere contact. Energies count from the surface before the step, with any arriving gas far away. Stiff vibrations are the harmonic ones above 1300 cm⁻¹, of the atoms around the reacting bonds alone. Bader's charges are left out where their basins were doubtful, and on a slab with covalent bonds between like atoms, where their signs can mislead. Löwdin's are on another scale, and are too positive by the electrons that their orbitals miss, as their mean shows. Atoms' moments are Hirshfeld's. A slab's gap and edges are those of the whole thin slab at its k-points, surface states and underside included, so they aren't the material's own. Those points omit Γ, so they can overstate even the slab's gap, and serve only to compare states. Where a molecule has no bound empty level, its LUMO is a state of its box. The dipole is the whole cell's, and is positive where its positive end is on top.", "in_order": [{"state": "the surface before the step", "is": "a minimum", "lengths_Å": {"Si11–H159": 1.49}, "stiff_vibrations_per_cm": [2156, 2163], "bonded_neighbours_Å": {"Si11": "H159 1.49, Si23 2.34, Si27 2.34, Si12 2.40", "H159": "Si11 1.49"}, "loewdin_charges_e": {"Si11": 0.15, "H159": -0.04, "mean of all atoms": 0.04}, "gap_eV": {"r²SCAN+rVV10": 1.93, "HSE06-D3(BJ)": 2.41}, "band_edges_from_the_vacuum_eV": {"r²SCAN+rVV10": {"highest_filled": -5.28, "lowest_empty": -3.35}, "HSE06-D3(BJ)": {"highest_filled": -5.54, "lowest_empty": -3.13}}, "dipole_e_Å": 0.24}, {"state": "the arriving gas", "is": "an atom of H", "bonded_neighbours_Å": {"H161": "none"}, "loewdin_charges_e": {"H161": 0.0, "mean of all atoms": 0.0}, "moments_muB": {"molecule": 1.0, "H161": 1.0}}, {"state": "the path's start", "is": "no minimum, but the point from which DFT's free relaxation began, as the potential's search placed it", "energy_eV": -0.03, "lengths_Å": {"H161–H159": 2.38, "Si11–H159": 1.5}}, {"state": "the path's end", "is": "a minimum", "energy_eV": -1.18, "lengths_Å": {"H161–H159": 0.74, "Si11–H159": 3.36}, "stiff_vibrations_per_cm": [2163, 4389], "bonded_neighbours_Å": {"Si11": "Si23 2.33, Si27 2.33, Si12 2.39", "H159": "H161 0.74", "H161": "H159 0.74"}, "loewdin_charges_e": {"Si11": 0.03, "H159": 0.03, "H161": 0.04, "mean of all atoms": 0.04}, "moments_muB": {"cell": 1.0, "Si11": 0.58}, "gap_eV": {"r²SCAN+rVV10": 1.23, "HSE06-D3(BJ)": 1.55}, "dipole_e_Å": 0.23}, {"state": "the surface after the step", "is": "a minimum", "stiff_vibrations_per_cm": [2163], "bonded_neighbours_Å": {"Si11": "Si27 2.33, Si23 2.33, Si12 2.39"}, "loewdin_charges_e": {"Si11": 0.03, "mean of all atoms": 0.04}, "moments_muB": {"cell": 1.0, "Si11": 0.6}, "gap_eV": {"r²SCAN+rVV10": 1.23, "HSE06-D3(BJ)": 1.56}, "band_edges_from_the_vacuum_eV": {"r²SCAN+rVV10": {"highest_filled": -5.12, "lowest_empty": -3.89}, "HSE06-D3(BJ)": {"highest_filled": -5.31, "lowest_empty": -3.75}}, "dipole_e_Å": 0.22}, {"state": "the leaving gas", "is": "a molecule of H₂", "lengths_Å": {"H161–H159": 0.74}, "stiff_vibrations_per_cm": [4426], "bonded_neighbours_Å": {"H159": "H161 0.74", "H161": "H159 0.74"}, "loewdin_charges_e": {"H159": 0.04, "H161": 0.04, "mean of all atoms": 0.04}, "homo_lumo_gap_eV": {"r²SCAN+rVV10": 10.91, "HSE06-D3(BJ)": 11.49}}]}, "structures": {"about": "Positions in Å of the reacting groups and the atoms that hold them, with the vacuum along +z. The slab is periodic in its plane, so two bonded atoms may be printed a cell apart. The minima and saddles are r²SCAN+rVV10's.", "the path's start": "Si11 8.26 7.57 15.10; Si12 10.67 7.57 15.10; Si23 7.67 5.68 13.86; Si27 7.67 9.46 13.86; H159 7.71 7.57 16.49; H161 7.42 7.48 18.85", "the path's end": "Si11 8.29 7.57 15.04; Si12 10.68 7.57 15.09; Si23 7.66 5.67 13.85; Si27 7.66 9.47 13.85; H159 6.58 7.77 17.92; H161 6.25 7.78 18.59"}, "run_times": ["relaxations with the learned potential PET-MAD and D3(BJ) (160 atoms): 22 s on 8 vCPUs (AMD EPYC).", "search for the step's paths with the learned potential PET-MAD and D3(BJ) (161 atoms): 471 s on 16 vCPUs (AMD EPYC).", "r²SCAN+rVV10 relaxation in our DFT code, with the learned potential PET-MAD choosing the steps, 2 runs (159 to 160 atoms): 79 to 181 s each on 16 vCPUs (AMD EPYC).", "r²SCAN+rVV10 single point in our DFT code, with a search for lower electronic states, 4 runs (159 to 161 atoms): 151 to 450 s each on 16 vCPUs (AMD EPYC, Intel Xeon).", "r²SCAN+rVV10 relaxation of a molecule in our DFT code, with the learned potential PET-MAD choosing the steps, 2 runs (1 to 2 atoms): 35 to 39 s each on 8 vCPUs (AMD EPYC, Intel Xeon).", "r²SCAN+rVV10 single point of a molecule in our DFT code, with a search for lower electronic states, 2 runs (1 to 2 atoms): 19 to 34 s each on 8 vCPUs (AMD EPYC).", "r²SCAN+rVV10 search for saddles and their ends in our DFT code, with the learned potential PET-MAD choosing the steps (161 atoms): 737 s on 16 vCPUs (AMD EPYC).", "rev-vdW-DF2 single point of a molecule in our DFT code, with a search for lower electronic states, 2 runs (1 to 2 atoms): 10 to 13 s each on 8 vCPUs (AMD EPYC).", "RPBE single point of a molecule in our DFT code, with a search for lower electronic states, 2 runs (1 to 2 atoms): 7 s each on 8 vCPUs (AMD EPYC).", "HSE06-D3(BJ) single point of a molecule in our DFT code, with a search for lower electronic states, 2 runs (1 to 2 atoms): 8 to 11 s each on 8 vCPUs (AMD EPYC).", "ωB97M-V single point of a molecule in our DFT code, with a search for lower electronic states, 2 runs (1 to 2 atoms): 18 to 35 s each on 8 vCPUs (AMD EPYC).", "rev-vdW-DF2 single point in our DFT code, with a search for lower electronic states (160 atoms): 84 s on 16 vCPUs (AMD EPYC).", "RPBE single point in our DFT code, with a search for lower electronic states (160 atoms): 69 s on 16 vCPUs (AMD EPYC).", "HSE06-D3(BJ) single point in our DFT code, with a search for lower electronic states (160 atoms): 18 s on one H200.", "ωB97M-V single point in our DFT code, with a search for lower electronic states (160 atoms): 59 s on one H200.", "rev-vdW-DF2 single points on 2 structures in our DFT code, with a search for lower electronic states (161 atoms): 615 s on 16 vCPUs (Intel Xeon).", "RPBE single points on 2 structures in our DFT code, with a search for lower electronic states (161 atoms): 400 s on 16 vCPUs (Intel Xeon).", "HSE06-D3(BJ) single points on 2 structures in our DFT code, with a search for lower electronic states (161 atoms): 2,734 s on 16 vCPUs (Intel Xeon).", "ωB97M-V single points on 2 structures in our DFT code, with a search for lower electronic states (161 atoms): 2,539 s on 16 vCPUs (AMD EPYC).", "r²SCAN+rVV10 force constants by finite differences in our DFT code, 3 runs (159 to 161 atoms): 314 to 2,490 s each on 16 vCPUs (AMD EPYC, Intel Xeon).", "r²SCAN+rVV10 force constants by finite differences in our DFT code, 2 runs (1 to 2 atoms): 24 to 28 s each on 8 vCPUs (AMD EPYC).", "single points of a molecule or a capped cluster in HSE06-D3(BJ), ωB97M-V, r²SCAN+rVV10, in a triple-zeta basis, in our DFT code, 5 runs (1 to 15 atoms): 3 to 17 s each on 8 vCPUs (AMD EPYC, Intel Xeon).", "CCSD(T) of a molecule or a capped cluster in a triple-zeta basis, with MP2 in a quadruple-zeta one, in our DFT code, 5 runs (1 to 15 atoms): 2 to 401 s each on 8 vCPUs (AMD EPYC, Intel Xeon)."]}